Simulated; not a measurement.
{"material": "amorphous Ge₆Te₅₉Se₃₅", "nominal_atomic_percent": {"Ge": 6.0, "Se": 35.0, "Te": 59.0}, "how_its_cells_were_made": "A learned potential (a NEP) cooled 6 melts of about 100 atoms (starting temperature 1200 K) at 0.7 K/ps, under 0.3 GPa, and another, PET-MAD, annealed them. VASP, in r²SCAN+rVV10 without spin, then relaxed each glass's atoms and volume at 0 K. The melts were cooled under a load, which was chosen to bring six trial glasses near their measured densities. So fast a quench leaves more disorder than a real glass has, and the composition may really crystallise or unmix.", "cell": "Number 2 of 6. One cell's values scatter about the glass's.", "atoms_in_the_cell": {"Ge": 6, "Se": 35, "Te": 59}, "structure": {"method": "A learned potential's quench, last relaxed in r²SCAN+rVV10 by our DFT code.", "cubic_cell_side_angstrom": 15.027, "positions_angstrom": {"Ge": [[6.41, 1.38, 4.26], [4.46, 11.69, 3.21], [9.71, 3.29, 8.1], [10.42, 9.93, 0.22], [6.11, 4.1, 2.79], [9.3, 8.35, 3.31]], "Se": [[11.11, 9.24, 8.6], [5.28, 1.67, 6.35], [11.26, 11.08, 2.18], [11.2, 1.61, 4.48], [7.22, 5.3, 1.05], [14.45, 4.73, 11.91], [12.7, 1.38, 7.92], [11.52, 4.63, 14.41], [11.38, 7.44, 4.12], [9.31, 1.03, 7.33], [6.17, 10.67, 4.5], [8.15, 14.64, 12.48], [7.92, 3.23, 4.09], [9.03, 8.1, 0.92], [4.07, 9.94, 9.69], [5.31, 12.91, 1.33], [8.3, 3.14, 14.27], [7.23, 14.22, 4.08], [12.39, 9.28, 14.11], [2.99, 9.93, 2.6], [10.83, 3.82, 10.13], [2.75, 11.94, 10.13], [6.68, 11.95, 10.73], [10.61, 4.61, 6.26], [4.2, 5.82, 11.17], [7.79, 7.1, 4.65], [6.04, 0.27, 13.52], [14.0, 9.43, 7.24], [3.74, 13.09, 5.01], [1.14, 7.69, 10.32], [3.03, 4.89, 1.21], [7.44, 9.73, 7.62], [5.05, 1.99, 2.38], [7.62, 4.4, 8.4], [4.54, 5.36, 3.99]], "Te": [[1.32, 2.07, 9.39], [8.99, 10.95, 3.52], [0.88, 13.68, 0.71], [9.14, 11.7, 13.82], [1.31, 10.12, 13.44], [4.77, 8.18, 14.66], [2.22, 7.1, 6.02], [11.6, 7.4, 11.95], [5.83, 5.7, 13.88], [12.87, 13.23, 6.13], [6.91, 0.36, 7.79], [0.63, 10.48, 3.68], [14.23, 1.09, 1.8], [2.3, 14.75, 12.04], [5.56, 7.06, 9.47], [2.62, 7.71, 12.61], [2.61, 3.98, 13.86], [11.1, 14.39, 3.3], [4.25, 11.79, 14.3], [7.76, 8.31, 10.84], [3.49, 13.83, 8.62], [5.0, 10.46, 7.28], [12.8, 10.52, 5.28], [9.03, 12.54, 9.99], [7.23, 3.6, 10.81], [13.59, 5.61, 0.64], [0.2, 13.24, 7.58], [11.14, 0.38, 14.93], [13.73, 2.83, 10.21], [12.02, 0.01, 9.9], [14.44, 11.3, 1.27], [11.61, 13.05, 13.45], [8.78, 11.84, 7.28], [14.85, 13.52, 13.15], [13.15, 4.29, 6.39], [10.6, 10.08, 10.99], [8.69, 14.61, 1.97], [0.42, 6.24, 4.16], [1.48, 9.71, 6.7], [11.0, 6.62, 9.17], [1.27, 13.75, 4.73], [13.95, 5.71, 8.65], [5.1, 0.01, 11.01], [14.86, 9.69, 11.12], [9.72, 1.63, 12.78], [4.58, 2.79, 10.68], [1.44, 4.4, 7.8], [12.63, 3.25, 2.99], [1.46, 6.9, 1.68], [6.11, 10.17, 12.9], [1.5, 2.19, 2.79], [5.46, 7.88, 3.9], [3.13, 0.6, 14.44], [12.58, 7.93, 1.82], [1.3, 1.42, 5.42], [10.27, 3.31, 1.22], [8.96, 6.56, 12.66], [15.0, 3.12, 13.8], [13.74, 12.85, 10.06]]}}, "density": {"method": "The volume that VASP's r²SCAN+rVV10 gave after the learned potential's quench.", "known_error": "It was about 4% under the measured density in 32 chalcogenide glasses and films.", "g_per_cm3": 5.25}, "thermal_conductivity": {"method": "Calculated by the harmonic theory of Allen and Feldman, in r²SCAN+rVV10 without spin, by our plane-wave PAW DFT code. That relaxed the cell's atoms again at its volume, to 0.003 eV/Å, and found its force constants by perturbation theory, at 300 eV and Γ. They were interpolated to 4×4×4 wavevectors. The long-ranged forces of the Born charges are left out in this cell, where the filled and empty levels at that k-point, which may be a defect's, lie within 0.5 eV, and the levels there are smeared by 0.05 eV. A mode's diffusivity sums its couplings to the others by the heat flux, and we gave that sum's delta function a Gaussian's standard deviation of 0.29 meV, which is four spacings of the lower half of the modes. The modes have Bose–Einstein statistics, and the structure is frozen at every temperature. Anharmonicity, the long free paths of sound waves, any electrons' heat and a film's interfaces are left out.", "known_error": "It usually reads low, and it failed its check on changes. For about 35 chalcogenide glasses and films at room temperature, it gave a median of about 0.75 of the measured value, and 0.6 to 1.15 for eight in ten. Most bulk selenides read about 0.7, as did Ge₂Sb₂Te₅, the best-measured film, while one laboratory's films and two Te-rich glasses mostly read high. It followed the changes among bulk Ge–Ga–Se glasses, but among like tellurides it did worse than assuming none. Other temperatures are unchecked, and many such glasses soften or crystallise below 600 K.", "cautions": ["Some of these results are doubtful; see the notes after them."], "at_300_k_w_per_m_k": 0.135, "along_x_y_and_z_at_300_k_w_per_m_k": [0.139, 0.136, 0.13], "by_temperature_w_per_m_k": {"100 K": 0.128, "150 K": 0.132, "200 K": 0.134, "250 K": 0.134, "300 K": 0.135, "400 K": 0.135, "500 K": 0.135, "600 K": 0.135}, "notes_on_the_results": {"cautions": ["In this cell, some interpolated modes away from Γ are imaginary, and are left out."]}}, "run_times": ["r²SCAN+rVV10 relaxation, perturbation theory and Allen–Feldman sums in our DFT code (100 atoms): 2,612 s on 16 vCPUs (AMD EPYC)."]}